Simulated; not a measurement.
{"material": "Ce(111) on YF₃(111) (β-YF₃ structure)", "family": "metal films on oxides and halides", "design": {"metal": "Ce(111)", "substrate": "YF3(111)"}, "interface": "Ce(111) on YF₃(111) (β-YF₃ structure)", "metal_structure": "fcc", "model": "A clean film on a clean face, at 0 K. It is strained to a common cell with at least six of its atoms to a layer, and never to a smaller one or a multiple of that, even where the two lattices match, so it usually meets the face at many different sites. The work of adhesion is the work to part them, or twice the metal's surface energy if that is less. The contact angle follows from it by the Young–Dupré equation.", "method": "r²SCAN+rVV10 with PAW at 450 eV, in the DFT code. The learned potential PET-MAD searched for the face's reconstruction and the film's placing, and DFT relaxed the lowest that it found, with the ceramic's lower half held and the film's outer layers rigid. There is no dipole correction. Each material's crystal and surface energy, and an insulator's band edges, were calculated once beforehand, and aren't among this design's timed runs.", "check_against_measurements": {"summary": "The work of adhesion was compared with published wetting, mostly read at second hand (Harding 1970, Ogino 1973, Li 1992, Gladkikh 2015, and others). Nearly all is of liquid drops, whose works were divided by 0.78, the median ratio of the liquids' measured tensions to the calculated surface energies. On 46 pairs, changes were 0.73 J/m² off, against 0.84 for predicting none, but changes of substrate alone were no better than predicting none, and Fe, Co and Ni on silica came out about 1 J/m² too low. So the least change is supported only for a change of metal. A single contact angle, fitted to all pairs, does better, at 0.60. Pairs that reacted in the laboratory were left out, though some are allowed here, such as Ti on MgO. The angle was not scored, and the height and the barrier are unchecked. Three pairs that were found later, on Y₂O₃ and BaTiO₃, were missed by 0.4 to 0.6 J/m², and leave those figures nearly as they are. Only 16 of the listed crystals were compared, so the rest are unchecked, as are films of Sb, Bi and compounds.", "properties": {"work of adhesion": {"bar": "missed, with an error in a change of 0.73 J/m² where at most 0.45 was allowed, and 73% of signs right where 80% were needed", "least_change_taken_as_resolved": "0.8 J/m²"}}, "failed": {"a work of adhesion's change between two substrates": "an error in a change of 0.68 J/m², against a bar of 0.45 and 0.60 for predicting no change"}}, "work_of_adhesion_J_per_m2": 0.99, "work_to_part_J_per_m2": 0.99, "work_to_part_before_sides_relax_J_per_m2": 1.35, "work_to_part_by_PET_MAD_J_per_m2": 1.21, "given_back_as_sides_relax_J_per_m2": {"film": 0.11, "ceramic": 0.25}, "contact_angle_degrees": 108, "metal_surface_energy_J_per_m2": 1.44, "ceramic_surface_energy_mean_of_both_faces_J_per_m2": 0.97, "first_layer_above_highest_ceramic_atom_angstrom": 1.81, "first_layer_to_nearest_ceramic_atom": {"Ce–F": {"least_angstrom": 2.42, "mean_angstrom": 2.75, "film_atoms": 13, "film_atoms_near_the_least": 10, "near_means_within_angstrom": 0.35}, "Ce–Y": {"least_angstrom": 3.44, "mean_angstrom": 3.8, "film_atoms": 13, "film_atoms_near_the_least": 7, "near_means_within_angstrom": 0.35}}, "in_the_top_angstrom_of_a_cell_of_the_bare_face": "4 F", "area_angstrom2": 119.0, "film_principal_strains": [0.0601, -0.0656], "angle_as_laid_between_film_shortest_in_plane_bond_and_face_shortest_repeat_degrees": 10.0, "k_mesh": [3, 2, 1], "electron_barrier_with_HSE06_edges_eV": 2.83, "ceramic_HSE06_gap_on_its_mesh_eV": 10.32, "barrier_range_over_the_middle_atoms_eV": 0.61, "barrier_definition": "The bulk's HSE06 conduction edge, lined up on the electrostatic potential at the slab's middle atoms, less the slab's r²SCAN+rVV10 Fermi level. The range is the span of those atoms' line-ups. That span is between single sites of a thin, relaxed slab, and isn't the mean's error. In 173 test designs the innermost atoms alone moved the mean by at most about 0.25 eV.", "bulk_HSE06_and_r2SCAN_edges_seconds_on_16_CPUs": 31, "crystals": ["YF₃ is indexed in Pnma, with a = 6.364 Å, b = 6.838 Å, c = 4.347 Å, as DFT relaxed it. It started from the Crystallography Open Database's entry 4124705, which PET-MAD relaxed first."], "structure_relaxed_by_PET_MAD": {"cell_angstrom": [[2.452, 7.723, 0.0], [-12.963, 7.723, 0.0], [0.0, 0.0, 30.365]], "elements": ["F", "F", "F", "F", "F", "F", "F", "F", "Y", "Y", "F", "F", "F", "F", "Y", "Y", "Y", "Y", "F", "F", "F", "F", "Y", "Y", "F", "F", "F", "F", "F", "F", "F", "F", "F", "F", "F", "F", "F", "F", "F", "F", "Y", "Y", "F", "F", "F", "F", "Y", "Y", "Y", "Y", "F", "F", "F", "F", "Y", "Y", "F", "F", "F", "F", "F", "F", "F", "F", "F", "F", "F", "F", "F", "F", "F", "F", "Y", "Y", "F", "F", "F", "F", "Y", "Y", "Y", "Y", "F", "F", "F", "F", "Y", "Y", "F", "F", "F", "F", "F", "F", "F", "F", "Ce", "Ce", "Ce", "Ce", "Ce", "Ce", "Ce", "Ce", "Ce", "Ce", "Ce", "Ce", "Ce", "Ce", "Ce", "Ce", "Ce", "Ce", "Ce", "Ce", "Ce", "Ce", "Ce", "Ce", "Ce", "Ce", "Ce", "Ce", "Ce", "Ce", "Ce", "Ce", "Ce", "Ce", "Ce", "Ce", "Ce", "Ce", "Ce", "Ce", "Ce", "Ce", "Ce", "Ce", "Ce", "Ce", "Ce", "Ce", "Ce", "Ce", "Ce", "Ce"], "positions_angstrom": [[-0.987, 6.795, 5.5], [-8.694, 6.795, 5.5], [-4.202, 9.052, 5.818], [-11.909, 9.052, 5.818], [-0.97, 3.662, 6.091], [-6.226, 11.386, 6.091], [-3.184, 5.338, 6.112], [-8.44, 13.062, 6.112], [-2.946, 7.451, 6.529], [-10.653, 7.451, 6.529], [-5.092, 3.462, 6.693], [-10.348, 11.185, 6.693], [-1.115, 8.984, 6.56], [-8.822, 8.984, 6.56], [0.453, 7.324, 7.004], [-7.254, 7.324, 7.004], [-2.931, 3.373, 7.166], [-8.186, 11.096, 7.166], [-1.232, 1.601, 7.388], [-6.487, 9.324, 7.388], [-5.026, 6.955, 7.369], [-10.282, 14.678, 7.369], [0.62, 2.959, 7.475], [-4.636, 10.682, 7.475], [0.86, 5.274, 7.773], [-6.847, 5.274, 7.773], [-1.487, 6.739, 8.098], [-9.194, 6.739, 8.098], [-3.244, 8.944, 8.188], [-10.951, 8.944, 8.188], [-1.248, 3.982, 8.595], [-6.503, 11.705, 8.595], [-3.598, 4.926, 8.676], [-8.853, 12.649, 8.676], [0.817, 7.484, 9.17], [-6.89, 7.484, 9.17], [-3.288, 2.166, 9.217], [-8.543, 9.89, 9.217], [-5.745, 3.548, 9.325], [-11.0, 11.272, 9.325], [-5.464, 5.787, 9.659], [-10.72, 13.51, 9.659], [0.08, 1.859, 9.786], [-5.176, 9.582, 9.786], [-3.614, 7.111, 9.885], [-11.321, 7.111, 9.885], [-1.919, 5.578, 10.058], [-7.174, 13.301, 10.058], [-2.991, 9.282, 10.359], [-10.695, 9.287, 10.364], [-1.298, 7.74, 10.62], [-8.996, 7.739, 10.665], [0.285, 5.271, 10.738], [-7.402, 5.27, 10.792], [-1.881, 1.378, 10.748], [-7.128, 9.104, 10.774], [-1.624, 3.597, 11.168], [-6.863, 11.311, 11.185], [-4.013, 5.006, 11.294], [-9.267, 12.693, 11.29], [2.002, 7.381, 11.323], [-5.73, 7.351, 11.384], [-1.287, 9.986, 11.765], [-8.994, 9.94, 11.871], [-3.612, 10.925, 11.972], [-11.319, 10.902, 11.891], [-1.639, 5.86, 12.35], [-9.367, 5.845, 12.338], [-3.382, 8.177, 12.443], [-11.127, 8.225, 12.5], [-0.539, 1.922, 12.718], [-5.734, 9.652, 12.723], [-0.173, 4.168, 12.83], [-5.459, 11.89, 12.902], [0.102, 7.882, 12.948], [-7.542, 7.912, 13.071], [1.664, 5.499, 13.089], [-5.993, 5.5, 13.33], [-4.293, 3.871, 13.224], [-9.63, 11.608, 13.292], [2.269, 7.593, 13.518], [-5.334, 7.647, 13.589], [-3.685, 6.018, 14.038], [-8.982, 13.797, 13.967], [-2.144, 3.765, 13.886], [-7.477, 11.368, 13.917], [-1.832, 7.447, 13.926], [-9.519, 7.459, 13.882], [-1.585, 9.618, 14.257], [-9.461, 9.616, 14.481], [-3.969, 11.165, 14.615], [-11.676, 11.149, 14.418], [-0.562, 5.675, 14.708], [-8.304, 5.652, 14.601], [-3.712, 8.426, 15.005], [-11.829, 8.351, 15.159], [-11.148, 16.871, 16.968], [-12.755, 19.798, 16.355], [-6.389, 13.547, 17.002], [-7.608, 16.545, 17.063], [-8.982, 19.586, 16.79], [-12.828, 14.724, 16.99], [-1.495, 9.926, 16.708], [-3.052, 12.857, 16.345], [-4.445, 15.759, 17.246], [-8.008, 10.807, 16.467], [-9.405, 13.745, 16.634], [-3.773, 7.052, 17.221], [-5.002, 10.145, 16.831], [-10.708, 14.913, 19.55], [-12.164, 17.868, 19.294], [-5.769, 11.239, 19.231], [-7.474, 14.141, 19.408], [-8.853, 17.329, 19.345], [-10.138, 20.265, 19.176], [-0.997, 7.773, 19.38], [-2.523, 10.751, 19.103], [-4.095, 13.545, 19.505], [-5.459, 16.639, 19.658], [-9.272, 11.893, 19.656], [-0.676, 13.022, 19.39], [-4.419, 8.32, 19.687], [-11.013, 13.135, 22.197], [-12.441, 16.105, 22.197], [-6.216, 9.57, 22.197], [-7.644, 12.54, 22.197], [-9.073, 15.511, 22.197], [-10.501, 18.481, 22.197], [-1.418, 6.005, 22.197], [-2.847, 8.976, 22.197], [-4.276, 11.946, 22.197], [-5.704, 14.917, 22.197], [-7.132, 17.887, 22.197], [-0.907, 11.352, 22.197], [-2.335, 14.323, 22.197], [-10.672, 16.699, 24.865], [-12.1, 19.67, 24.865], [-5.875, 13.135, 24.865], [-7.303, 16.105, 24.865], [-8.732, 19.076, 24.865], [-12.612, 14.323, 24.865], [-1.078, 9.57, 24.865], [-2.506, 12.54, 24.865], [-3.934, 15.511, 24.865], [-7.815, 10.758, 24.865], [-9.243, 13.729, 24.865], [-3.018, 7.194, 24.865], [-4.446, 10.164, 24.865]]}, "structure_relaxed_by_DFT": {"cell_angstrom": [[2.452, 7.723, 0.0], [-12.963, 7.723, 0.0], [0.0, 0.0, 30.365]], "elements": ["F", "F", "F", "F", "F", "F", "F", "F", "Y", "Y", "F", "F", "F", "F", "Y", "Y", "Y", "Y", "F", "F", "F", "F", "Y", "Y", "F", "F", "F", "F", "F", "F", "F", "F", "F", "F", "F", "F", "F", "F", "F", "F", "Y", "Y", "F", "F", "F", "F", "Y", "Y", "Y", "Y", "F", "F", "F", "F", "Y", "Y", "F", "F", "F", "F", "F", "F", "F", "F", "F", "F", "F", "F", "F", "F", "F", "F", "Y", "Y", "F", "F", "F", "F", "Y", "Y", "Y", "Y", "F", "F", "F", "F", "Y", "Y", "F", "F", "F", "F", "F", "F", "F", "F", "Ce", "Ce", "Ce", "Ce", "Ce", "Ce", "Ce", "Ce", "Ce", "Ce", "Ce", "Ce", "Ce", "Ce", "Ce", "Ce", "Ce", "Ce", "Ce", "Ce", "Ce", "Ce", "Ce", "Ce", "Ce", "Ce", "Ce", "Ce", "Ce", "Ce", "Ce", "Ce", "Ce", "Ce", "Ce", "Ce", "Ce", "Ce", "Ce", "Ce", "Ce", "Ce", "Ce", "Ce", "Ce", "Ce", "Ce", "Ce", "Ce", "Ce", "Ce", "Ce"], "positions_angstrom": [[-0.987, 6.795, 5.5], [-8.694, 6.795, 5.5], [-4.202, 9.052, 5.818], [-11.909, 9.052, 5.818], [-0.97, 3.662, 6.091], [-6.226, 11.386, 6.091], [-3.184, 5.338, 6.112], [-8.44, 13.062, 6.112], [-2.946, 7.451, 6.529], [-10.653, 7.451, 6.529], [-5.092, 3.462, 6.693], [-10.348, 11.185, 6.693], [-1.115, 8.984, 6.56], [-8.822, 8.984, 6.56], [0.453, 7.324, 7.004], [-7.254, 7.324, 7.004], [-2.931, 3.373, 7.166], [-8.186, 11.096, 7.166], [-1.232, 1.601, 7.388], [-6.487, 9.324, 7.388], [-5.026, 6.955, 7.369], [-10.282, 14.678, 7.369], [0.62, 2.959, 7.475], [-4.636, 10.682, 7.475], [0.86, 5.274, 7.773], [-6.847, 5.274, 7.773], [-1.487, 6.739, 8.098], [-9.194, 6.739, 8.098], [-3.244, 8.944, 8.188], [-10.951, 8.944, 8.188], [-1.248, 3.982, 8.595], [-6.503, 11.705, 8.595], [-3.598, 4.926, 8.676], [-8.853, 12.649, 8.676], [0.817, 7.484, 9.17], [-6.89, 7.484, 9.17], [-3.288, 2.166, 9.217], [-8.543, 9.89, 9.217], [-5.745, 3.548, 9.325], [-11.0, 11.272, 9.325], [-5.464, 5.787, 9.659], [-10.72, 13.51, 9.659], [0.08, 1.859, 9.786], [-5.176, 9.582, 9.786], [-3.614, 7.111, 9.885], [-11.321, 7.111, 9.885], [-1.919, 5.578, 10.058], [-7.174, 13.301, 10.058], [-2.983, 9.297, 10.388], [-10.701, 9.295, 10.397], [-1.295, 7.75, 10.574], [-9.01, 7.748, 10.597], [0.283, 5.277, 10.662], [-7.427, 5.271, 10.683], [-1.884, 1.366, 10.808], [-7.141, 9.084, 10.818], [-1.612, 3.593, 11.156], [-6.879, 11.304, 11.137], [-4.012, 4.963, 11.246], [-9.294, 12.688, 11.26], [2.004, 7.37, 11.298], [-5.723, 7.349, 11.306], [-1.285, 9.993, 11.801], [-9.018, 9.958, 11.83], [-3.619, 10.919, 11.918], [-11.36, 10.909, 11.892], [-1.608, 5.861, 12.285], [-9.38, 5.844, 12.265], [-3.378, 8.206, 12.322], [-11.131, 8.233, 12.421], [-0.548, 1.92, 12.707], [-5.758, 9.624, 12.661], [-0.221, 4.172, 12.894], [-5.476, 11.874, 12.878], [0.107, 7.908, 12.846], [-7.589, 7.916, 12.905], [1.632, 5.498, 13.068], [-6.05, 5.493, 13.101], [-4.355, 3.905, 13.3], [-9.661, 11.604, 13.313], [2.274, 7.586, 13.531], [-5.381, 7.589, 13.534], [-3.693, 6.052, 13.832], [-8.987, 13.786, 13.944], [-2.186, 3.798, 13.971], [-7.5, 11.393, 13.868], [-1.824, 7.495, 13.847], [-9.54, 7.463, 13.842], [-1.619, 9.68, 14.331], [-9.438, 9.62, 14.434], [-4.018, 11.185, 14.496], [-11.713, 11.144, 14.432], [-0.583, 5.706, 14.646], [-8.319, 5.665, 14.494], [-3.736, 8.397, 14.773], [-11.699, 8.359, 15.052], [-11.046, 16.74, 16.907], [-12.65, 19.944, 16.626], [-6.188, 13.461, 16.92], [-7.51, 16.41, 17.024], [-8.744, 19.438, 16.82], [-12.787, 14.695, 16.872], [-1.429, 9.865, 16.799], [-2.986, 12.889, 17.007], [-4.392, 15.837, 17.144], [-7.947, 10.865, 16.473], [-9.38, 13.73, 16.694], [-3.66, 7.485, 17.018], [-4.859, 10.491, 16.843], [-10.569, 14.72, 19.404], [-11.94, 17.677, 19.312], [-5.712, 11.122, 19.343], [-7.192, 14.128, 19.392], [-8.648, 17.118, 19.39], [-9.985, 20.072, 19.234], [-0.954, 7.595, 19.324], [-2.33, 10.546, 19.298], [-3.769, 13.529, 19.501], [-5.246, 16.588, 19.578], [-9.118, 11.804, 19.477], [-0.325, 12.857, 19.196], [-4.262, 8.132, 19.516], [-10.87, 12.964, 22.028], [-12.299, 15.934, 22.028], [-6.074, 9.399, 22.028], [-7.502, 12.37, 22.028], [-8.93, 15.34, 22.028], [-10.359, 18.31, 22.028], [-1.276, 5.834, 22.028], [-2.705, 8.805, 22.028], [-4.133, 11.775, 22.028], [-5.562, 14.746, 22.028], [-6.99, 17.716, 22.028], [-0.765, 11.181, 22.028], [-2.193, 14.152, 22.028], [-10.53, 16.528, 24.696], [-11.958, 19.499, 24.696], [-5.732, 12.964, 24.696], [-7.161, 15.934, 24.696], [-8.589, 18.904, 24.696], [-12.47, 14.152, 24.696], [-0.935, 9.399, 24.696], [-2.364, 12.37, 24.696], [-3.792, 15.34, 24.696], [-7.672, 10.587, 24.696], [-9.101, 13.558, 24.696], [-2.876, 7.023, 24.696], [-4.304, 9.993, 24.696]]}, "run_times": ["search of a film's placings with PET-MAD (148 atoms): 161 s on 16 vCPUs (AMD EPYC).", "r²SCAN+rVV10 relaxation of a slab, 13 runs (52 to 148 atoms): 2,794 to 6,191 s each on 16 vCPUs (AMD EPYC).", "r²SCAN+rVV10 relaxation of a slab, 2 runs (96 atoms): 112 to 325 s each on 16 vCPUs (AMD EPYC).", "r²SCAN+rVV10 levels of a slab (148 atoms): 1,545 s on 16 vCPUs (AMD EPYC)."]}